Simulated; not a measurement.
{"series": "A molecule breaks one of a surface atom's bonds (the etchant: X₂; the proton's relay: none; the surface: amorphous SiO₂ with 4.1 OH per nm²; the site: 1; the bond: to *O (a back bond); the atom's end groups: X; the atom's bonds to the solid: 3)", "what_changes": "the halogen X", "about": "These values are gathered from the members' own records, and the series may have further members that aren't given here. A pair of members is compared in the methods that have both. The methods disagree on it if two put it in opposite orders, each by more than any stated margin, and it's otherwise too close to tell if one is within that margin. Signs are counted likewise. A percentage is null where the mean size is within the margin. Agreement between methods doesn't show that they're right.", "quantities": [{"quantity": "the adsorption energy, in eV", "methods_and_checks": [{"for": ["F"], "about": "Plane-wave PAW DFT on slabs in VASP 6.6.1, with no zero-point terms. A learned potential proposed the structures, r²SCAN+rVV10 converged them, and any other method is a single point on those. Where 17 saddles from the same search were set against experiments, mostly for small molecules on silicon and metals, r²SCAN+rVV10's energy from the gas was off by 0.38 eV on average (70% of their mean size), and too low in 16. Against seven measured activation energies of eliminations from silanes, halodisilanes and germanes in the gas, r²SCAN+rVV10 with zero-point terms was off by 0.18 eV on average (8%), and missed our mark on the changes between like reactions (0.28 eV off, or about 100% of their mean size). On those molecules ωB97M-V (7%) and CCSD(T) (5%) met our marks. The highest step of one atom's removal didn't predict the measured activation energies of eight whole etches of Si and SiO₂, and missed our mark. Three of those, all by halogens or their atoms, had a stage for which no path to a stable product was found, and the other five were off by 0.8 eV on average (about 80%). These checks, and any counts of repeated searches, are from calculations in our DFT code, another code. The quickest 26 of 28 steps that were searched afresh in both codes had the same sort of outcome, though in one a search found only a part of the path. Their r²SCAN+rVV10 barriers and other energies differed by a mean 0.018 eV (under 2%), and by at most 0.05 eV but for two reaction energies (0.13 and 0.28 eV), whose searches probably found different products. The other 2 weren't compared. RPBE has no dispersion term, so can put a state that dispersion binds, as it does a large adsorbed molecule, far too high. The methods' agreement is therefore also counted without it."}, {"for": ["Cl"], "about": "Plane-wave PAW DFT on slabs in VASP 6.6.1, with no zero-point terms. A learned potential proposed the structures, r²SCAN+rVV10 converged them, and any other method is a single point on those. Where 17 saddles from the same search were set against experiments, mostly for small molecules on silicon and metals, r²SCAN+rVV10's energy from the gas was off by 0.38 eV on average (70% of their mean size), and too low in 16. Against seven measured activation energies of eliminations from silanes, halodisilanes and germanes in the gas, r²SCAN+rVV10 with zero-point terms was off by 0.18 eV on average (8%), and missed our mark on the changes between like reactions (0.28 eV off, or about 100% of their mean size). On those molecules ωB97M-V (7%) and CCSD(T) (5%) met our marks. The highest step of one atom's removal didn't predict the measured activation energies of eight whole etches of Si and SiO₂, and missed our mark. Three of those, all by halogens or their atoms, had a stage for which no path to a stable product was found, and the other five were off by 0.8 eV on average (about 80%). These checks, and any counts of repeated searches, are from calculations in our DFT code, another code. The quickest 26 of 28 steps that were searched afresh in both codes had the same sort of outcome, though in one a search found only a part of the path. Their r²SCAN+rVV10 barriers and other energies differed by a mean 0.018 eV (under 2%), and by at most 0.05 eV but for two reaction energies (0.13 and 0.28 eV), whose searches probably found different products. The other 2 weren't compared. RPBE has no dispersion term, so can put a state that dispersion binds, as it does a large adsorbed molecule, far too high. The methods' agreement is therefore also counted without it. A value “on a cluster” is a hybrid's on the slab, corrected to the named method on a cluster that is cut from it, and so isn't independent of that hybrid's."}]}, {"quantity": "the reaction energy, in eV", "methods_and_checks": [{"for": ["F"], "about": "Plane-wave PAW DFT on slabs in VASP 6.6.1, with no zero-point terms. A learned potential proposed the structures, r²SCAN+rVV10 converged them, and any other method is a single point on those. Where 17 saddles from the same search were set against experiments, mostly for small molecules on silicon and metals, r²SCAN+rVV10's energy from the gas was off by 0.38 eV on average (70% of their mean size), and too low in 16. Against seven measured activation energies of eliminations from silanes, halodisilanes and germanes in the gas, r²SCAN+rVV10 with zero-point terms was off by 0.18 eV on average (8%), and missed our mark on the changes between like reactions (0.28 eV off, or about 100% of their mean size). On those molecules ωB97M-V (7%) and CCSD(T) (5%) met our marks. The highest step of one atom's removal didn't predict the measured activation energies of eight whole etches of Si and SiO₂, and missed our mark. Three of those, all by halogens or their atoms, had a stage for which no path to a stable product was found, and the other five were off by 0.8 eV on average (about 80%). These checks, and any counts of repeated searches, are from calculations in our DFT code, another code. The quickest 26 of 28 steps that were searched afresh in both codes had the same sort of outcome, though in one a search found only a part of the path. Their r²SCAN+rVV10 barriers and other energies differed by a mean 0.018 eV (under 2%), and by at most 0.05 eV but for two reaction energies (0.13 and 0.28 eV), whose searches probably found different products. The other 2 weren't compared. RPBE has no dispersion term, so can put a state that dispersion binds, as it does a large adsorbed molecule, far too high. The methods' agreement is therefore also counted without it."}, {"for": ["Cl"], "about": "Plane-wave PAW DFT on slabs in VASP 6.6.1, with no zero-point terms. A learned potential proposed the structures, r²SCAN+rVV10 converged them, and any other method is a single point on those. Where 17 saddles from the same search were set against experiments, mostly for small molecules on silicon and metals, r²SCAN+rVV10's energy from the gas was off by 0.38 eV on average (70% of their mean size), and too low in 16. Against seven measured activation energies of eliminations from silanes, halodisilanes and germanes in the gas, r²SCAN+rVV10 with zero-point terms was off by 0.18 eV on average (8%), and missed our mark on the changes between like reactions (0.28 eV off, or about 100% of their mean size). On those molecules ωB97M-V (7%) and CCSD(T) (5%) met our marks. The highest step of one atom's removal didn't predict the measured activation energies of eight whole etches of Si and SiO₂, and missed our mark. Three of those, all by halogens or their atoms, had a stage for which no path to a stable product was found, and the other five were off by 0.8 eV on average (about 80%). These checks, and any counts of repeated searches, are from calculations in our DFT code, another code. The quickest 26 of 28 steps that were searched afresh in both codes had the same sort of outcome, though in one a search found only a part of the path. Their r²SCAN+rVV10 barriers and other energies differed by a mean 0.018 eV (under 2%), and by at most 0.05 eV but for two reaction energies (0.13 and 0.28 eV), whose searches probably found different products. The other 2 weren't compared. RPBE has no dispersion term, so can put a state that dispersion binds, as it does a large adsorbed molecule, far too high. The methods' agreement is therefore also counted without it. A value “on a cluster” is a hybrid's on the slab, corrected to the named method on a cluster that is cut from it, and so isn't independent of that hybrid's."}], "members": [{"member": "F", "note": "Its own record lists a doubt. It counts from a form of the surface 0.25 eV below the prepared one.", "r²SCAN+rVV10": -2.36, "HSE06-D3(BJ)": -2.31, "rev-vdW-DF2": -2.3, "RPBE": -2.2}, {"member": "Cl", "note": "Its own record lists a doubt. It's to the lowest product found. The path's own is +0.35 eV in r²SCAN+rVV10, from a higher form of the surface. This value counts from a form of the surface 0.08 eV below the prepared one in r²SCAN+rVV10. ", "r²SCAN+rVV10": -0.12, "HSE06-D3(BJ)": -0.11, "rev-vdW-DF2": -0.11, "RPBE": 0.2}], "agreement": {"margin": 0.03, "all methods but RPBE": {"on_each_member's_sign": {"agree": 2, "disagree": 0}, "on_each_pair's_order": {"agree": 1, "disagree": 0}}, "all methods": {"on_each_member's_sign": {"agree": 1, "disagree": 1}, "on_each_pair's_order": {"agree": 1, "disagree": 0}}, "HSE06-D3(BJ) against r²SCAN+rVV10": {"on_each_member's_sign": {"agree": 2, "disagree": 0}, "on_each_pair's_order": {"agree": 1, "disagree": 0}, "mean_difference": 0.03, "mean_absolute_difference_as_percent_of_the_mean_size": 2.4, "mean_absolute_difference_in_changes_between_members_as_percent_of_their_mean_size": 1.8}, "rev-vdW-DF2 against r²SCAN+rVV10": {"on_each_member's_sign": {"agree": 2, "disagree": 0}, "on_each_pair's_order": {"agree": 1, "disagree": 0}, "mean_difference": 0.035, "mean_absolute_difference_as_percent_of_the_mean_size": 2.8, "mean_absolute_difference_in_changes_between_members_as_percent_of_their_mean_size": 2.2}, "RPBE against r²SCAN+rVV10": {"on_each_member's_sign": {"agree": 1, "disagree": 1}, "on_each_pair's_order": {"agree": 1, "disagree": 0}, "mean_difference": 0.24, "mean_absolute_difference_as_percent_of_the_mean_size": 19.4, "mean_absolute_difference_in_changes_between_members_as_percent_of_their_mean_size": 7.1}}}]}